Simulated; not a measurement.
{"formula": "Sr2NF", "space_group": "I4_1/amd", "property": "band gap", "method": {"name": "HSE06, without phonons or spin–orbit coupling, but for the values that name the coupling", "program": "dft", "known_error": "In our tests on 150 semiconductors to which it gave 1 to 4 eV, HSE06 missed the measured gap by 0.3 eV on average, and was up to about 1 eV too narrow in ionic ones."}, "notes": ["Coordinates of k are in the reciprocal axes of the conventional cell."], "structure": {"origin_choice": 2, "cell": {"a": 5.27, "c": 10.903}, "sites": [["Sr", "8e", 0, 0.25, 0.1064], ["N", "4a", 0, 0.75, 0.125], ["F", "4b", 0, 0.25, 0.375]], "relaxed_in": "r²SCAN", "starting_structure": "a calculated one from the Alexandria database"}, "values": {"band_gap_eV": 2.0, "gap_type": "indirect", "valence_top_at": "zone-boundary point k = (0, 0, 1)", "conduction_bottom_at": "Γ", "least_direct_gap_eV": 2.1, "least_direct_gap_at": "Γ", "band_gap_with_spin_orbit_eV": 2.0}, "ground_state": {"method": "r²SCAN", "program": "dft", "energy_above_hull_meV_per_atom": 17, "band_gap_eV": 1.44, "magnetic_order": "none"}, "notes_on_the_results": {"notes": ["Spin–orbit coupling doesn't change the gap in r²SCAN on this structure, and so is taken not to change HSE06's.", "The remaining notes are on the crystal's structure and ground state.", "The crystal lies 17 meV per atom above another structure of this formula, one built by analogy in space group R-3m."]}, "run_times": {"this_property": ["HSE06 single point with band energies (8 atoms, 5×5×5 k-mesh, bands at 3 k-points): 6 s on 16 vCPUs (AMD EPYC).", "r²SCAN+SOC single point with band energies (8 atoms, 75 k-points, with a search for the band edges over many further k-points): 4 s on 16 vCPUs (AMD EPYC).", "Together these used 2.7 vCPU-minutes.", "Of these, the runs added for a study of the band edges with spin–orbit coupling (methods run: r²SCAN+SOC) used 64 vCPU-seconds.", "A calculation may also rest on runs that weren't added for it."]}}